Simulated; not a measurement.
{"capacitor": "A film of tetragonal (P4mm) PbTiO₃ (001), 13 cation planes thick, ending in PbO, at the polar bulk's lattice, between RuO₂-ended SrRuO₃(001) electrodes", "model": "It's a periodic stack at 0 K, which starts as one domain with abrupt, coherent interfaces, though the search may move their outermost anions. One slab of the electrode joins the film's top to the next image's bottom, which shorts the capacitor. The cell's area is 15.0 Å², each plane has 1 of the film's cations, and the electrodes are strained onto it. All but three planes at each face of the film move sideways as one, so in its middle the octahedra can't tilt, nor the film polarise in its plane. Each electrode is centred on the fourfold axis of a simple perovskite's cell, and the stack is held to whatever symmetry it has.", "method": "Plane-wave PAW DFT in VASP 6.6.1 at 520 eV, with 6 irreducible k-points, Gaussian smearing of 0.15 eV and no spin. For each face the learned potential PET-MAD proposed structures, from the registries that keep a simple perovskite's fourfold axis, at one orientation of the electrode. The whole stack's atoms and its third cell vector were then relaxed in r²SCAN+rVV10, with PET-MAD proposing the steps. Every other method is a single point on that structure. A barrier is the distance from the Fermi level to the film's band edge, extrapolated to its outermost cations along the straight line of the electrostatic potential at its middle's atoms, whose slope is the field. In a polar (001) fluorite that line is fitted with a tail from each face, which falls to 31% a plane, so its field is the one that the middle would have without the faces' distortions. r²SCAN+rVV10's edges are those of a crystal that repeats the film's middle, on a Γ-centred mesh and without spin–orbit coupling. Each other method's edges are those, moved by its difference from r²SCAN+rVV10 in the bulk. r²SCAN+rVV10, PBEsol, LDA and RPBE, whose gaps are too small, are each self-consistent in the whole stack, as is TASK, whose gap is wider. The values with HSE06's edges keep r²SCAN+rVV10's potential and Fermi level in the stack. HSE06's shift of the bulk's edges is calculated with the PAW file Pb_d, and everything else with Pb_d_GW. The polarisation is the Berry phase of the crystal that repeats the middle, and the displacement field adds the electrons' response to the film's field, by PBEsol's optical permittivity. A layer's offset is null where it lacks a fifth or more of the bulk's anions. A contact is a pair within 1.2 times the sum of its covalent radii, and isn't a bond where anions lie between two metals.", "known_errors": "These ideal interfaces miss our marks against measured ones, which are rough, oxidised and full of defects. Our 52 barriers with HSE06's edges are a mean of 0.6 eV (28%) off, counting three that we couldn't calculate as wholly wrong, and their changes between electrodes 0.47 eV (94%), with 71% of signs right. In GaN the Fermi level always came out too near the valence band, by up to 1.2 eV. In our own tests, HSE06 in the whole stack differed from its edges alone by a mean of 0.15 eV, and by up to 0.7 (25%). An electrode twice as thick moved two stacks' barriers by up to 0.07 eV (3%), and Quantum ESPRESSO matched VASP's PBEsol barriers to a mean of 0.01 eV (under 1%). The barriers' changes on switching also miss our mark. Eight are a mean of 0.7 eV (130%) from measured ones, which is worse than guessing no change. SrRuO₃'s screening length on BaTiO₃ is 2.1 and 3.4 times two measured ones. An electrode twice as thick moved two stacks' changes by 0.05 eV (14 and 10%). Faces of nearly the same energy can have very different barriers, and the search can miss a lower one. Between HfO₂, Hf₀.₅Zr₀.₅O₂ and ZrO₂ on one electrode, beyond the usual shift between those films, 30% of the barriers differed by over 0.25 eV (14% of their mean), and the worst by 2.5 eV, which can reverse the change on switching. So such a difference may come from the face that was found, and not from the film or electrode.", "numerical_checks": "The relaxation took 7 DFT points, and left a largest force of 0.016 eV/Å. A single point with spin ended with moments of up to 1.59 µB, on Ru, and an energy 0.919 eV a cell lower. A finer k-mesh moves PBEsol's barriers by up to 0.025 eV (1.5% of its gap), and the voltage across the film from -0.958 to -0.929 V (by 3%). Spin moves r²SCAN+rVV10's barriers by up to 0.076 eV (3.7% of its gap), and the voltage across the film from -1.064 to -0.976 V (by 8%).", "doubts": ["Some of these results are doubtful; see the notes after them."], "the_film's_bulk": {"lattice": "stress-free", "atoms_in_its_cell": 5, "that_cell's_r²SCAN+rVV10_edges_A": [3.879, 3.879, 4.179], "angles_deg": [90.0, 90.0, 90.0], "gaps_eV": {"r²SCAN+rVV10": 2.04, "PBEsol": 1.7, "LDA": 1.64, "RPBE": 1.78, "TASK": 2.55, "HSE06": 2.94}, "the_polar_phase's_r²SCAN+rVV10_polarisation_across_the_film_uC_per_cm2": 91.8, "its_PBEsol_optical_permittivity": 6.77}, "the_electrodes": {"crystal": "cubic perovskite SrRuO₃", "face": "RuO₂-ended SrRuO₃(001)", "r²SCAN+rVV10_bulk_a_b_c_A": [3.919, 3.919, 3.919], "principal_strains_to_fit_the_film_percent": [-1.0, -1.0], "atomic_planes": 7, "atoms_in_its_first_plane": {"Ru": 1, "O": 2}}, "on_switching": {"about": "The downward state is the upward one inverted. Each electrode keeps one registry in both polarities, but its bonding can change. The effective screening length is ε₀ times the barrier's change over the displacement field's, and is negative where that bonding outweighs the imperfect screening.", "either_electrode": {"electron_barrier_with_the_polarisation_pointing_away_less_towards_it_eV": {"r²SCAN+rVV10": 1.06, "PBEsol": 0.96, "LDA": 0.95, "RPBE": 0.99, "TASK": 1.2, "the_methods_agree_in_sign": "yes", "PBEsol_on_a_finer_k-mesh": 0.93, "r²SCAN+rVV10_with_spin": 0.98}, "r²SCAN+rVV10_effective_screening_length_A": 0.084}}, "polarised_upwards": {"outcome": "It stays polar, with 64% of the bulk's polarisation across its middle.", "between_the_outermost_cation_planes_A": 24.2, "barriers_at_the_bottom_and_top_eV": {"HSE06's edges on r²SCAN+rVV10's line-up": {"for_electrons": [1.76, 0.69], "for_holes": [1.09, 2.16]}, "r²SCAN+rVV10": {"for_electrons": [1.23, 0.17], "for_holes": [0.72, 1.79]}, "PBEsol": {"for_electrons": [0.92, -0.04], "for_holes": [0.69, 1.65]}, "LDA": {"for_electrons": [0.87, -0.08], "for_holes": [0.68, 1.64]}, "RPBE": {"for_electrons": [1.0, 0.01], "for_holes": [0.7, 1.68]}, "TASK": {"for_electrons": [1.48, 0.28], "for_holes": [0.99, 2.19]}, "PBEsol_on_a_finer_k-mesh": {"for_electrons": [0.92, -0.01], "for_holes": [0.69, 1.62]}, "r²SCAN+rVV10_with_spin": {"for_electrons": [1.16, 0.18], "for_holes": [0.8, 1.77]}}, "upward_field_in_the_film_MV_per_cm": {"r²SCAN+rVV10": -4.4, "PBEsol": -4.0, "LDA": -3.9, "RPBE": -4.1, "TASK": -5.0}, "r²SCAN+rVV10_in_the_middle": {"upward_polarisation_of_its_structure_at_no_field_uC_per_cm2": 58.7, "upward_displacement_field_uC_per_cm2": 56.1, "strain_across_the_film_percent": -3.4}, "r²SCAN+rVV10_cation_planes_from_the_bottom": {"height_A": [0.0, 1.91, 4.01, 5.95, 8.04, 9.99, 12.08, 14.03, 16.12, 18.07, 20.16, 22.09, 24.2], "cations'_offset_above_their_layer's_anions_A": [0.26, 0.19, 0.26, 0.21, 0.26, 0.21, 0.25, 0.21, 0.26, 0.21, 0.26, 0.21, 0.27], "that_offset_in_the_bulk_A": [0.47, 0.34, 0.47, 0.34, 0.47, 0.34, 0.47, 0.34, 0.47, 0.34, 0.47, 0.34, 0.47], "states_at_the_Fermi_level_per_eV_and_cation": [0.036, 0.013, 0.0015, 0.00045, 3.4e-05, 1.6e-05, 2e-06, 4e-05, 5e-05, 0.0012, 0.0028, 0.021, 0.1], "cations'_mean_Bader_charge_e": [1.45, 2.31, 1.44, 2.31, 1.44, 2.31, 1.44, 2.31, 1.44, 2.31, 1.43, 2.3, 1.44]}, "r²SCAN+rVV10_interfaces": {"bottom": {"outermost_cations_to_the_electrode's_first_plane_A": 2.28, "that_plane's_buckling_A": 0.11, "outermost_non-metals'_heights_beyond_those_cations_A": {"O": [0.26]}, "contacts_from_the_film_to_the_electrode": [{"pair": "O–Ru", "per_nm2": 6.6, "shortest_and_mean_A": [1.95, 1.95]}], "Bader_charge_of_the_electrode's_nearer_half_e_per_nm2": -0.04, "outermost_non-metals'_mean_Bader_charges_e": {"O": -1.11}, "search": "Of 2 structures relaxed on PET-MAD, no other was distinct and low enough to try in DFT."}, "top": {"outermost_cations_to_the_electrode's_first_plane_A": 1.76, "that_plane's_buckling_A": 0.1, "outermost_non-metals'_heights_beyond_those_cations_A": {"O": [-0.27]}, "contacts_from_the_film_to_the_electrode": [{"pair": "O–Ru", "per_nm2": 6.6, "shortest_and_mean_A": [2.09, 2.09]}, {"pair": "Pb–Ru", "per_nm2": 26.6, "shortest_and_mean_A": [3.29, 3.29]}, {"pair": "Pb–Sr", "per_nm2": 6.6, "shortest_and_mean_A": [3.9, 3.9]}], "Bader_charge_of_the_electrode's_nearer_half_e_per_nm2": -2.58, "outermost_non-metals'_mean_Bader_charges_e": {"O": -1.17}, "search": "Of 2 structures relaxed on PET-MAD, no other was distinct and low enough to try in DFT."}}, "r²SCAN+rVV10_structure": {"formula": "Pb7O30Ti6Ru4Sr3", "cell_A": [[3.879, 0.0, 0.0], [0.0, 3.879, 0.0], [0.0, 0.0, 40.339]], "atoms_x_y_z_A": "O 0.00 1.94 -6.32; O 1.94 0.00 -6.32; Ru 1.94 1.94 -6.28; O 1.94 1.94 -4.31; Sr 0.00 0.00 -4.21; O 0.00 1.94 -2.32; O 1.94 0.00 -2.32; Ru 1.94 1.94 -2.21; O 1.94 1.94 -0.26; Pb 0.00 0.00 0.00; O 1.94 0.00 1.72; O 0.00 1.94 1.72; Ti 1.94 1.94 1.91; O 1.94 1.94 3.75; Pb 0.00 0.00 4.01; O 1.94 0.00 5.74; O 0.00 1.94 5.74; Ti 1.94 1.94 5.95; O 1.94 1.94 7.79; Pb 0.00 0.00 8.04; O 1.94 0.00 9.78; O 0.00 1.94 9.78; Ti 1.94 1.94 9.99; O 1.94 1.94 11.83; Pb 0.00 0.00 12.08; O 1.94 0.00 13.82; O 0.00 1.94 13.82; Ti 1.94 1.94 14.03; O 1.94 1.94 15.86; Pb 0.00 0.00 16.12; O 1.94 0.00 17.85; O 0.00 1.94 17.85; Ti 1.94 1.94 18.07; O 1.94 1.94 19.90; Pb 0.00 0.00 20.16; O 1.94 0.00 21.88; O 0.00 1.94 21.88; Ti 1.94 1.94 22.09; O 1.94 1.94 23.93; Pb 0.00 0.00 24.20; O 0.00 1.94 25.93; O 1.94 0.00 25.93; Ru 1.94 1.94 26.03; O 1.94 1.94 28.01; Sr 0.00 0.00 28.10; O 0.00 1.94 30.01; O 1.94 0.00 30.01; Ru 1.94 1.94 30.04; O 1.94 1.94 32.03; Sr 0.00 0.00 32.07"}}, "notes_on_the_results": {"doubts": ["In this stack, in r²SCAN+rVV10 a band edge at a face is within 0.3 eV of the Fermi level or past it, so carriers may spill into the film and screen it more than they would with the true gap."]}, "run_times": ["r²SCAN+rVV10 relaxation of the film's bulk crystal in VASP (5 atoms): 538 s on 32 vCPUs (AMD EPYC).", "r²SCAN+rVV10, PBEsol, LDA, RPBE, TASK band edges of the film's bulk crystal in VASP (5 atoms): 48 s on 32 vCPUs (AMD EPYC).", "r²SCAN+rVV10, HSE06 band edges of the film's bulk crystal in VASP (5 atoms): 689 s on 32 vCPUs (AMD EPYC).", "r²SCAN+rVV10 Berry phases and PBEsol optical permittivity of the film's bulk crystal in VASP (5 atoms): 880 s on 32 vCPUs (AMD EPYC).", "r²SCAN+rVV10 relaxation of an electrode's bulk crystal in VASP (5 atoms): 482 s on 16 vCPUs (AMD EPYC).", "search for an interface's structure with the learned potential PET-MAD, 2 runs (35 atoms): 53 to 68 s each on 8 vCPUs (AMD EPYC, Intel Xeon).", "first relaxation of a capacitor with the learned potential PET-MAD (50 atoms): 13 s on 8 vCPUs (AMD EPYC).", "r²SCAN+rVV10 relaxation of a capacitor in VASP, with steps from PET-MAD (50 atoms): 1,206 s on 32 vCPUs (AMD EPYC).", "r²SCAN+rVV10 single point of a capacitor in VASP, with Bader charges by critic2 (50 atoms): 355 s on 32 vCPUs (AMD EPYC).", "PBEsol, LDA, RPBE single points of a capacitor in VASP (50 atoms): 324 s on 32 vCPUs (AMD EPYC).", "PBEsol single point of a capacitor in VASP (50 atoms): 337 s on 32 vCPUs (AMD EPYC).", "r²SCAN+rVV10 single point of a capacitor with spin in VASP (50 atoms): 642 s on 32 vCPUs (AMD EPYC).", "TASK single point of a capacitor in VASP (50 atoms): 354 s on 32 vCPUs (Intel Xeon).", "r²SCAN+rVV10 band edges and Berry phase of a crystal that repeats the film's middle in VASP (5 atoms): 164 s on 32 vCPUs (AMD EPYC)."]}